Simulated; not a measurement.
{"formula": "TaNb2Fe5B2", "space_group": "P4/mbm", "property": "a calculation that gave no result", "of": {"calculation": "magnetocrystalline anisotropy", "settings": {"functional": "r2SCAN", "self-consistent": false}}, "method": {"name": "magnetocrystalline anisotropy, for the crystal as relaxed in r²SCAN", "program": "dft"}, "notes": ["The remaining notes are on the crystal's structure and ground state.", "r²SCAN puts the magnetic metals Cr, Fe and Co too low in energy beside many of their compounds, so one that has been made can seem unstable, most of all where that element is among its competing phases.", "r²SCAN can give a metal moments that are too large, or that the real one lacks, and can choose the wrong order."], "caution": "The crystal's structure or ground state is in some doubt; see the notes after the results.", "structure": {"cell": {"a": 8.72, "c": 3.014}, "sites": [["Ta", "2a", 0, 0, 0], ["Nb", "4g", 0.1752, 0.6752, 0], ["Fe", "2c", 0, 0.5, 0.5], ["Fe", "8j", 0.0696, 0.2224, 0.5], ["B", "4g", 0.3815, 0.8815, 0]], "relaxed_in": "r²SCAN", "starting_structure": "a calculated one from the Alexandria database"}, "ground_state": {"method": "r²SCAN", "program": "dft", "energy_above_hull_meV_per_atom": 154, "magnetic_order": "ferrimagnetic", "kind_of_order_is_decided_in_this_method": false}, "notes_on_the_results": {"notes": ["The anisotropy is not settled, since the spins' response to spin–orbit coupling comes out unstable. An unstable response may be the method's fault, or the calculated collinear order may be no minimum.", "The remaining notes are on the crystal's structure and ground state.", "The magnetic order is undecided, since the lowest states are too close to rank with confidence."]}, "run_times": {"this_calculation": ["r²SCAN single point with force-theorem magnetic anisotropy, stopped by an error, 3 runs (20 atoms, 162 k-points, spin-polarised): 73 s to 5.1 min each on 16 vCPUs, summing to 7.7 min."]}}